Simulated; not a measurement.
{"subject": "Segregation of H as an interstitial to the coincidence interface of B20 CoSi(001) with O-terminated α-quartz SiO2(0001)", "series": ["Guests as interstitials at the coincidence interface of B20 CoSi(001) with O-terminated α-quartz SiO2(0001), in which the guest changes", "H as an interstitial at the interfaces of CoSi (B20), in which the other material or the faces that meet changes"], "method": "Plane-wave PAW r²SCAN, at a cutoff of 540 eV, with no spin–orbit coupling, zero-point energy or entropy. The periodic cell has 281 sites and one guest for every 1.54 nm² of the interface, 8.8 Å from its images. Its size is fixed, and its second interface, whose atoms are held, is 11.4 Å away across the CoSi. The learned potential PET-MAD proposed forms at the interface from 66 starts. r²SCAN relaxed 12 of those forms, mostly the likeliest to be lowest. The perfect crystal, in a cell of 128 sites, was searched likewise. The potential also started the guest on the host's sites, with that atom pushed into a hole or onto the face, and in further holes. Forms that DFT found lower from those are included. Throughout, the perfect crystal included, the guest is an added atom. It may prefer another sort of site, which isn't compared here. A guest beside a vacancy wasn't tried, and a large one may lie lower there. Nor was it tried on the sites of the SiO2 or inside that, where it may lie lower. Relaxations ran to 0.015 eV/Å, looser than the program's default, on 3 k-points with a Gaussian smearing of 0.25 eV. Each energy is a single point on 18 k-points, at a smearing of 0.15 eV, with a search for lower electronic states, extrapolated to no smearing. In those the program solves a few k-points and interpolates to the rest, which isn't its default, and the search's trials take a coarser mesh. The other cells' meshes are about as dense. The other methods are such single points on r²SCAN's lowest structures, scaled to their own volume of CoSi: PBEsol (510 eV, lengths × 1.0007) and RPBE (510 eV, lengths × 1.0174). Neighbours are an element's atoms up to 1.25 times as far as its nearest. A segregation energy is a form's energy less that of the guest's lowest form in the perfect crystal, so a negative one means that the interface binds it. Whether the guest would dissolve or precipitate isn't tested.", "known_errors": "In our tests on 6 cases at interfaces, twice the area moved the lowest segregation energy by 0.04 eV on average (8% of the mean size, and at most 0.11 eV), and the change in the work of separation by 0.07 eV on average (8% of the mean size, and at most 0.18 eV). Harder searches on other potentials found a form over 0.05 eV lower, in the bulk or at the interface, in none of 20 random cases, and on the faces in 4 of 20. None of those tests had a compound wire or SiO2. An added guest in a conducting compound has many forms. ", "lab_check": "Too few measurements could be compared to pass or fail our segregation energies at interfaces. Against the only one, a loosely measured enthalpy at Al's interface with Al₂O₃, r²SCAN bound the guest too weakly, by 57% of the measured size.", "clean_interface": {"method": "r²SCAN", "surface_cells_of_wire_and_partner": [8, 7], "angle_between_their_shortest_lattice_vectors_deg": 0.0, "wire_strain_percent": 0, "partner_principal_strains_percent": [2.9, 1.8], "wire_thickness_A": 11.4, "partner_thickness_A": 11.0, "wire_atoms_in_a_full_layer": 32, "wire_atoms_added_at_the_interface": 2, "wires_outer_layers": [{"atoms": 34, "spacing_from_the_partners_first_layer_A": 1.99}], "pairs_across_the_interface": {"Co-O": {"shortest_A": 1.89, "within_2.3_A": {"pairs_per_nm2": 2.6, "mean_A": 2.13}}, "Co-Si": {"shortest_A": 3.05}, "Si-O": {"shortest_A": 1.63, "within_2.12_A": {"pairs_per_nm2": 9.1, "mean_A": 1.69}}, "Si-Si": {"shortest_A": 2.9}}, "work_of_separation_J_m2": 4.88, "parted_face": "The faces keep the interface's own arrangement or number of atoms, so they aren't both perfect.", "work_of_adhesion_against_a_perfect_face_J_m2": 4.32, "work_of_parting_one_layer_within_the_wire_J_m2": 3.19, "bonds_that_the_partners_bare_face_formed_A": {"O-O": [1.45, 1.45, 1.46, 1.61]}, "partner": "Every layer of it has distorted, by 0.24 to 0.76 Å.", "doubts": ["Some of these results are doubtful; see the notes after them."], "found_by": "learned potentials' searches over translations and the number of the wire's formula units, with the lowest forms relaxed in r²SCAN. The orientation and termination were chosen, and the interface was kept sharp.", "antisites": "The clean interface already has Si on a site of the crystal's Co (0.2 Å from the plane) and Co on a site of the crystal's Si (1.7 Å from the plane). Sites here are named by their atoms in the clean cell. So a guest or vacancy in such an atom's place is really on the other sublattice, and its binding includes that antisite's removal, while the other element in its place restores the crystal's order.", "notes_on_the_results": {"doubts": ["It has an electronic state 2.21 eV a cell below the one in which it was relaxed."]}}, "doubts": ["Some of these results are doubtful; see the notes after them."], "in_the_perfect_crystal": [{"form": "interstitial", "r²SCAN": {"nearest_site_of_the_clean_cell_A": 1.65, "guest_to_neighbours_A": {"Co": [1.65, 1.65, 1.65], "Si": [2.07, 2.07, 2.07, 2.31]}, "guest_Voronoi_volume_A3": 6.2, "largest_move_of_the_host_A": 0.09, "guest_Bader_charge_e": -0.28}}, {"form": "interstitial", "r²SCAN": {"nearest_site_of_the_clean_cell_A": 1.39, "guest_to_neighbours_A": {"Co": [1.44], "Si": [1.76, 1.76, 1.76]}, "guest_Voronoi_volume_A3": 6.5, "largest_move_of_the_host_A": 0.14, "guest_Bader_charge_e": -0.65, "above_the_lowest_eV": 1.13}}], "at_the_interface": [{"form": "interstitial, 0.1 Å from the plane, towards the SiO2", "such_places_per_nm2": 0.65, "r²SCAN": {"nearest_site_of_the_clean_cell_A": 1.68, "guest_to_neighbours_A": {"Co": [1.52], "Si": [1.75]}, "guest_Voronoi_volume_A3": 13.5, "largest_move_of_the_host_A": 0.31, "guest_Bader_charge_e": -0.44, "segregation_energy_eV": -1.26}}, {"form": "interstitial, 0.6 Å from the plane", "such_places_per_nm2": 0.65, "r²SCAN": {"nearest_site_of_the_clean_cell_A": 1.63, "guest_to_neighbours_A": {"Co": [1.66, 1.69, 1.84]}, "guest_Voronoi_volume_A3": 11.4, "largest_move_of_the_host_A": 0.34, "guest_Bader_charge_e": -0.28, "segregation_energy_eV": -1.25}}, {"form": "interstitial, 0.4 Å from the plane", "such_places_per_nm2": 0.65, "r²SCAN": {"nearest_site_of_the_clean_cell_A": 1.63, "guest_to_neighbours_A": {"Co": [1.62, 1.69]}, "guest_Voronoi_volume_A3": 11.6, "largest_move_of_the_host_A": 0.87, "guest_Bader_charge_e": -0.28, "segregation_energy_eV": -1.23}}, {"form": "interstitial, 0.5 Å from the plane, towards the SiO2", "such_places_per_nm2": 0.65, "r²SCAN": {"nearest_site_of_the_clean_cell_A": 1.54, "guest_to_neighbours_A": {"Co": [1.61], "Si": [1.66]}, "guest_Voronoi_volume_A3": 13.7, "largest_move_of_the_host_A": 0.78, "guest_Bader_charge_e": -0.57, "segregation_energy_eV": -1.08}}, {"form": "interstitial, 1.3 Å from the plane", "such_places_per_nm2": 0.65, "r²SCAN": {"nearest_site_of_the_clean_cell_A": 1.53, "guest_to_neighbours_A": {"Co": [1.62, 1.72, 1.94], "Si": [2.03]}, "guest_Voronoi_volume_A3": 9.1, "largest_move_of_the_host_A": 0.34, "guest_Bader_charge_e": -0.29, "segregation_energy_eV": -1.0}}, {"form": "interstitial, 0.4 Å from the plane", "such_places_per_nm2": 0.65, "r²SCAN": {"nearest_site_of_the_clean_cell_A": 1.55, "guest_to_neighbours_A": {"Co": [1.55, 1.84], "Si": [2.1, 2.5]}, "guest_Voronoi_volume_A3": 13.0, "largest_move_of_the_host_A": 0.66, "guest_Bader_charge_e": -0.28, "segregation_energy_eV": -0.94}}], "lowest_form": {"segregation_energy_eV": {"r²SCAN": -1.26}, "agreement": "In r²SCAN the interface binds the guest."}, "cohesion": {"method": "The cell is parted between its two materials by 13 Å of vacuum, with a dipole correction, and relaxed. The change in the work of separation is the guest's energy on the faces less that in its lowest form at the interface (Rice and Wang's measure), so a positive one strengthens it and a negative one embrittles it. This is ideal brittle parting, with no plasticity, and it matters only as far as the guest gathers there. r²SCAN relaxed 7 of the potential's forms on the faces. The two materials stay joined at the cell's second interface.", "lab_check": "This sort missed its lab check, of the sign of a guest's effect on adhesion. With the guest in the lowest form that counted on either face, r²SCAN (in some cases r²SCAN+rVV10) had the right sign in 12 of 13 cases where it lowers a measured adhesion, and in 6 of 11 where it raises one (3 of 11 before we found values on oxides' faces unsound, and stopped counting them). With the guest kept on the wire's face those were 9 of 13 and 9 of 11. Most of the measurements are loose, and a bare face can be far more reactive than a real one.", "doubts": ["The bare oxygen-rich face is far more reactive than a real one, and the lowest way of pairing its oxygens wasn't searched for.", "Some of these results are doubtful; see the notes after them."], "with_the_guest_on_the_face_of_the_wire": {"form": "added, 1.2 Å beyond the outermost plane of the face of CoSi", "r²SCAN": {"guest_to_neighbours_A": {"Si": [1.48]}, "largest_move_of_the_host_A": 0.26, "guest_Bader_charge_e": -0.66, "change_in_work_function_eV": -0.17, "segregation_energy_eV": -1.64}, "change_in_work_of_separation_eV_per_guest": {"r²SCAN": -0.37}, "at_this_coverage": {"r²SCAN": {"J_m2": -0.04, "percent_of_the_clean_work": -0.8}}, "agreement": "In r²SCAN it lowers the work of this parting, which may not be the easiest."}, "with_the_guest_on_the_face_of_the_other_material": "No value is given. That parting may be the easier one.", "notes_on_the_results": {"doubts": ["In r²SCAN, PBEsol and RPBE, on the faces, the cell without the guest is magnetic, and the guest can change its moments.", "The clean CoSi parts more easily within itself, so this isn't where the joint would break, and its own atoms may also gain by staying on the other face.", "So its faces are metastable, and the value of a guest that disturbs them is unsure by up to about 1.7 eV."]}}, "structure": {"about": "The lowest form at the interface, relaxed in r²SCAN, in Å, from the guest outwards. The interface is normal to z.", "cell": [[8.764, 0.0, 0.0], [-4.382, 17.529, 0.0], [0.449, 0.479, 22.386]], "atoms": "H 0.00 0.00 0.00; Co 0.38 -0.60 -1.35; Si -1.12 -1.34 0.14; Si 1.47 1.41 -1.16; O -0.40 -1.73 1.57; Co -0.67 1.39 -2.15; O -2.51 -0.57 0.66; O 2.16 1.62 0.57; O 0.51 1.60 2.64; Si 1.03 -2.47 1.82; Co -1.29 -2.52 -1.71; Si 1.23 2.62 1.61; Si 2.67 -0.91 -1.77; Si -2.79 1.38 -1.41; O 0.27 3.41 0.66; O 2.22 -1.46 2.28; O 1.41 -3.26 0.45; O -2.06 0.88 2.82; Si 0.79 -3.37 -1.09; Co 1.50 0.38 -3.37; Si -3.18 0.12 2.00; Si 0.56 -1.80 -3.28; Co 0.60 3.61 -1.21; Si -0.69 1.17 3.64; Co -3.74 -0.85 -1.13; Si 3.85 1.78 0.09; Si -0.77 0.38 -4.16; Si -1.53 3.46 -2.00; Si 0.62 2.65 -3.42; Co 3.65 1.28 -2.05; O -0.27 -0.19 4.39; Co -2.89 0.37 -3.38; Si -3.24 -3.26 -0.83; O -4.28 1.18 1.46; O 0.75 -3.48 3.04; Si 2.76 3.46 -1.90; O 2.36 3.48 2.38; Co -1.62 -1.86 -4.25; O -3.95 -1.03 2.81; Si 3.35 -1.36 3.45; Co 3.67 -2.91 -2.06; Co -3.86 3.35 -1.11; Si -3.67 -1.77 -3.29; O -1.79 -4.16 2.63; Co -1.65 2.55 -4.29; Co 1.45 -3.96 -3.20; Co -0.71 -4.92 -1.86; Co 2.69 -1.81 -4.22; O -0.99 2.36 4.68; Si -0.66 -3.88 3.74; O 3.02 -0.19 4.51; O -2.80 4.71 0.24; O -1.16 -2.68 4.71; Si 3.62 0.38 -4.20; Co 0.54 -0.90 -5.50; Co 2.76 2.54 -4.25; Si -0.82 -1.28 5.46; Si -0.77 -3.95 -3.99; Si -3.80 2.59 -3.40; Co -2.93 -4.07 -3.09; Si 1.43 1.24 -5.59; Si -2.90 -4.91 1.74; Co 1.48 4.74 -3.39; Si 1.41 5.74 -1.31; O 3.44 -2.79 4.16; Co -0.70 5.69 -2.16; O -3.83 4.02 2.64; O 3.77 2.33 4.28; Si -0.79 -6.16 -0.02; Co 1.61 -5.86 -1.49; O 0.17 -6.14 1.31; Si -3.21 5.22 1.75; Si 3.37 1.17 5.32; Si -0.78 4.78 -4.23; Si -2.96 1.22 -5.59; Co -2.94 4.71 -3.29; Si -2.82 5.68 -1.18; O -0.26 4.88 4.22; Si 1.41 -3.16 -5.48; O -2.27 -6.06 0.74; O 5.25 -3.81 0.72; Si 3.70 -5.14 -1.72; O -2.13 -0.68 6.17; Co 0.55 3.46 -5.57; Si -0.72 3.81 5.34; Co -0.70 1.25 -6.49; Si -1.60 -0.96 -6.38; O 2.03 1.57 6.14; O -1.96 5.87 2.50; O 0.36 -1.51 6.53; Si 3.59 -3.95 -4.09; Co -3.82 -0.94 -5.49; O -0.35 -5.24 4.54; O 2.10 6.59 0.94; Si -2.98 -3.15 -5.49; Si 2.81 -0.96 -6.36; Si 0.52 -6.21 -3.39; Co -2.72 -6.36 -1.56; Co -0.70 -3.07 -6.39; O 2.33 -6.22 2.68; Si -0.80 6.25 3.54; Si -5.21 3.68 3.44; O 3.16 4.90 4.42; Si 3.31 -3.83 5.39; O 1.91 -3.64 6.17; Si -1.59 3.40 -6.41; O 0.45 3.67 6.45; Si 1.22 -7.15 2.02; Co 3.67 1.27 -6.46; O 0.38 7.02 2.77; Co -3.84 3.47 -5.54; Co 0.53 -5.27 -5.46; O -4.13 1.01 6.31; Co -1.64 -6.21 -4.15; O -2.11 4.31 6.00; Co -0.51 -7.52 -1.76; Si 2.79 3.40 -6.39; Si 1.41 2.61 7.21; Si -3.04 0.20 7.19; Co -5.09 5.58 -1.97; Si 0.67 7.04 -3.32; Si 1.34 -2.58 7.25; O -4.31 6.36 1.47; Co 1.51 0.34 -7.69; Co 2.70 -6.18 -4.16; O 4.85 -5.67 2.72; Co 3.66 -3.07 -6.40; Si 0.61 -1.79 -7.77; O 3.37 -5.36 4.89; Si 1.39 5.62 -5.58; Si 1.36 7.77 1.77; Si 3.64 -6.27 3.60; Si -1.61 7.76 -1.88; Si -5.14 4.75 -4.18; Si 1.62 -7.98 -0.73; Si 0.60 2.59 -7.81; Co -2.89 0.35 -7.72; Co -1.69 6.92 -4.23; O -2.07 1.25 7.97; O 1.88 -8.10 0.90; Si -1.60 -5.33 -6.27; O 2.64 -1.82 7.80; Si -2.97 5.60 -5.56; Si -0.98 -6.27 5.61; Si -5.21 6.68 0.12; O 0.49 1.81 8.28; Co 3.58 -7.50 -1.98; Co -0.74 5.66 -6.44; Si -3.83 6.93 -3.38; O 4.62 -3.62 6.31; O 0.50 -8.06 3.13; O -2.29 -5.59 6.24; Si 4.92 -6.24 -3.50; Si -0.79 0.40 -8.66; Si 2.77 -5.33 -6.31; Co -3.88 7.71 -1.33; O -1.33 7.27 4.67; O 0.62 8.71 0.68; Co 1.50 -4.01 -7.65; O -2.09 -3.46 7.79; Si -3.79 -1.78 -7.78; Co -1.64 -1.79 -8.59; O 2.61 3.40 7.93; O 0.47 -3.33 8.39; Si -3.79 2.60 -7.79; Co 4.91 -5.25 -5.48; Co -2.88 -4.02 -7.62; O -3.78 -0.74 8.24; Co -1.66 2.55 -8.63; O -1.42 -7.64 4.87; Co 1.50 4.74 -7.71; Co 1.46 -8.42 -3.34; O 2.04 6.62 6.04; Si -0.92 1.64 9.02; Si -3.00 5.09 7.09; Co 2.75 -1.80 -8.64; Si -0.80 -8.41 -3.96; Si 3.64 0.43 -8.64; Co 2.75 2.56 -8.61; O 0.15 -6.58 6.72; Si 1.42 -7.52 -5.51; Si -0.75 -3.96 -8.53; Si -0.85 -8.67 3.74; Co -2.90 4.74 -7.70; Co 0.55 7.86 -5.49; O 3.91 -7.78 4.13; Si -1.03 -3.34 9.00; O -4.19 5.92 6.39; Si -5.35 6.21 5.31; O -3.62 4.04 8.13; Si 3.72 -1.46 8.95; Si -0.80 4.78 -8.59; Co -0.72 -7.50 -6.38; Si 0.59 -6.16 -7.70; Co 0.60 -0.91 -9.82; O -4.87 7.44 4.39; Si 3.58 -8.36 -4.14; Co -5.11 5.68 -6.45; Si 5.27 -8.53 -0.93; Co -6.01 6.87 -4.25; Si 3.60 -3.95 -8.56; Co -6.17 7.77 -1.82; O -1.22 -1.97 9.88; Si 5.65 -4.53 7.15; Si -1.58 7.80 -6.35; O -2.08 6.16 7.88; Si -0.96 8.72 5.29; O -0.73 0.49 10.21; Si 1.44 1.23 -10.09; O 2.90 -0.42 9.90; Co -3.88 7.87 -5.48; O 2.07 -8.29 6.00; Si 1.31 7.59 7.10; O -1.19 2.93 10.00; Si 0.57 6.98 -7.80; Si -2.98 1.23 -9.98; Co 3.65 -7.48 -6.40; Co 0.53 3.47 -9.89; O 0.52 6.64 8.15; Si 1.34 -7.55 7.23; Co -1.65 -6.18 -8.49; Si 1.44 -3.16 -10.06; Co 5.78 -8.32 -3.30; O 0.24 8.56 6.37; Co -3.77 -0.93 -9.96; O 2.47 -6.72 8.00; Si -4.89 3.47 8.95; Si -2.96 -3.23 -9.90; Co 2.70 -6.20 -8.54; Co -0.74 1.37 -10.78; O 4.82 -5.45 8.17; O -4.57 2.12 9.72; Si 5.81 -7.53 -5.53; Co -0.73 -3.05 -10.57; O -1.28 -4.65 9.91; O 4.26 -2.69 9.81; Si 4.96 -6.16 -7.69; Si -0.90 6.50 8.90; O -6.35 8.68 2.58; Si -3.79 6.98 -7.75; Co 0.59 -5.28 -9.78; Si -5.14 4.80 -8.63; Co -1.65 6.97 -8.55; Co -3.75 3.55 -9.89; Si -1.42 -0.78 11.10; Si 2.81 -0.78 -10.89; O -0.74 5.37 10.06; Si 3.61 -6.13 8.96; Co 1.47 -8.41 -7.63; Co 3.65 1.44 -10.78; O 2.90 -5.08 9.96; Si 1.43 5.61 -10.02; O 3.44 4.63 10.09; Si 2.71 3.49 -10.75; Si -5.99 7.80 -6.36; Co 3.66 -3.06 -10.73; O 2.41 8.48 7.89; Si -1.58 3.65 -11.15; Si -2.95 5.69 -9.98; Si -0.79 -8.34 -8.54; Si -1.54 -5.23 -10.83; Co -0.71 5.84 -10.62; Co 4.94 -5.29 -9.75; Si 2.78 -5.23 -10.83; Si 3.59 -8.38 -8.56; O -1.23 7.92 9.62; Co -6.06 6.91 -8.67; Si 1.43 -7.59 -10.01; O -3.76 8.88 8.19; O -1.09 -7.71 10.08; Co 0.65 7.91 -9.97; Co 5.87 -8.43 -7.67; Co -0.75 -7.37 -10.61; O 4.30 -7.35 9.85; Co -3.93 7.84 -9.80; Co -5.08 5.63 -10.96; Co 3.66 -7.35 -10.54; Si -5.16 8.68 8.95; O -5.19 7.47 10.10; Si 5.82 -7.44 -9.90; Si -0.34 8.75 10.74; Si -6.03 8.08 -10.93"}, "notes_on_the_results": {"doubts": ["r²SCAN gives CoSi moments here that are probably that functional's error, and which have moved its values at such interfaces by up to about 30%. So the other methods are the better guide.", "In r²SCAN, at the interface, the cell without the guest is magnetic, which may be an artefact.", "In PBEsol and RPBE, at the interface, there's no value. Another form or spin state lies over 0.05 eV below r²SCAN's lowest there, in those methods."]}, "run_times": ["relaxations with the learned potential PET-MAD, which propose the guest's sites, 4 runs (128 to 281 atoms): 167 to 1,502 s each on 16 vCPUs (AMD EPYC, Intel Xeon).", "r²SCAN relaxation, 4 runs (128 to 129 atoms): 108 to 453 s each on 8 vCPUs (AMD EPYC).", "r²SCAN single point, with a search for lower electronic states, in the DFT code, 19 runs (128 to 282 atoms): 33 to 675 s each on one H200.", "PBEsol stresses of the perfect crystal, for its lattice, in the DFT code (8 atoms): 11 s on 16 vCPUs (AMD EPYC).", "PBEsol single point, with a search for lower electronic states, in the DFT code, 3 runs (129 to 282 atoms): 22 to 100 s each on one H100.", "PBEsol single point, with a search for lower electronic states, in the DFT code, 4 runs (128 to 282 atoms): 22 to 120 s each on one H200.", "RPBE stresses of the perfect crystal, for its lattice, in the DFT code (8 atoms): 11 s on 16 vCPUs (AMD EPYC).", "RPBE single point, with a search for lower electronic states, in the DFT code, 4 runs (129 to 282 atoms): 26 to 115 s each on one H200.", "RPBE single point, with a search for lower electronic states, in the DFT code, 3 runs (128 to 282 atoms): 27 to 105 s each on one H100.", "r²SCAN relaxation, 28 runs (281 to 282 atoms): 15 to 171 s each on one H200.", "r²SCAN relaxation, in which at least one calculation stopped for want of memory: 3,009 s on 16 vCPUs (AMD EPYC).", "r²SCAN relaxation, 9 runs (281 to 282 atoms): 69 to 178 s each on one H100.", "r²SCAN single point, with a search for lower electronic states, in the DFT code, 2 runs (282 atoms): 203 to 1,021 s each on one H100."]}